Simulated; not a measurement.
{"formula": "Hf3Si2", "space_group": "P4/mbm", "property": "relaxed structure and ground state", "method": {"name": "SCAN", "program": "VASP 6.6.1", "in_general": "The crystal is relaxed with density functional theory in VASP, a plane-wave PAW code, using SCAN, a meta-GGA functional, with spin. DFT starts from a learned potential's guess (PET-MAD or PET-OMat) where that lies near the starting structure, and from the starting structure too where the guess goes far. A few collinear magnetic orders are tried wherever a moment survives, and the relaxation keeps the starting symmetry unless such an order lowers it. All this is at 0 K, for perfectly ordered crystals, without zero-point energy, spin–orbit coupling, a Hubbard U or long-range dispersion forces. VASP gives the energies, forces and stresses, and our own optimiser moves the atoms and the cell, with the stress corrected for the finite cutoff."}, "structure": {"cell": {"a": 6.977, "c": 3.618}, "sites": [["Hf", "2a", 0, 0, 0], ["Hf", "4h", 0.1746, 0.6746, 0.5], ["Si", "4g", 0.3769, 0.8769, 0]], "relaxed_in": "SCAN", "starting_structure": "a calculated one from the Materials Project", "before_relaxation": {"space_group": "P4/mbm", "cell": {"a": 6.99, "c": 3.663}, "sites": [["Hf", "2a", 0, 0, 0], ["Hf", "4h", 0.1732, 0.6732, 0.5], ["Si", "4g", 0.3764, 0.8764, 0]]}}, "values": {"volume_Å3_per_atom": 17.61, "density_g_per_cm3": 11.16, "formation_energy_eV_per_atom": -0.783, "band_gap_eV": 0.0, "magnetic_order": "none"}, "notes_on_the_results": {"notes": ["Relaxed Hf₃Si₂: space group P4/mbm, 10 atoms in the primitive cell, 17.61 Å³ per atom, 11.16 g/cm³", "Neighbours: Hf1 has 4 Si at 2.77 Å and 10 Hf (8 at 3.15 and 2 at 3.62 Å). Hf2 has 6 Si (2 at 2.69 and 4 at 2.78 Å) and 11 Hf at 3.15 to 3.64 Å. Si has 1 Si at 2.43 Å and 8 Hf (2 at 2.69, 2 at 2.77 and 4 at 2.78 Å).", "Formation energy: −0.783 eV per atom, from hcp Hf (space group P6_3/mmc) and Si (space group Fd-3m).", "Magnetism: no moments. No lower state came from starting with parallel spins. The relaxation ended with a net 0.19 μB in its cell of 10 atoms, which counts as only a trace, so the final run had no spin.", "Band gap (SCAN): none, so it is a metal. The density of states at the Fermi level, averaged over about 0.1 eV, is 0.67 per eV per atom."]}, "run_times": {"this_calculation": ["VASP, SCAN single point, 4 runs (10 atoms): from 90 s (160 k-points, light settings) to 10 min (160 k-points, spin-polarised, light settings) on 4 vCPUs, summing to 18 min.", "The learned potential PET-OMat, finite-difference Hessian to precondition DFT's relaxation, 3 runs (10 atoms): 9 to 10 s each on 4 vCPUs (AMD EPYC), summing to 28 s.", "VASP, SCAN relaxation, 3 runs (10 atoms): from 8.5 min (108 k-points, spin-polarised, 4 steps) to 10 min (252 k-points, 4 steps) on 16 vCPUs (Intel Xeon), summing to 28 min.", "VASP, SCAN single point with band energies (10 atoms, 252 k-points, bands at 93 k-points): 2.7 min on 16 vCPUs (Intel Xeon).", "Together these used 9.3 vCPU-hours."]}}